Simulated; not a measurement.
{"formula": "Ba2Pt3IrO12", "space_group": "C2/m", "property": "orbital make-up of the electronic states", "method": {"name": "r²SCAN, with Löwdin's projections of the states", "program": "our DFT code", "known_error": "In our tests on 61 crystals, our DFT code and VASP agreed within 0.05 eV on a centre and 1 point on a share nine times in ten, but another choice of orbitals often changes a share by 10 to 60% of itself, and typically moves a centre by 0.1 eV, or by 0.3 for an early metal's d and 0.7 for a metal's p."}, "notes": ["Our DFT code projects the states on free atoms' orbitals, made orthogonal by Löwdin's method, and our own script averages over energy, so counts and shares are approximate.", "A shell's centre is the mean energy of the middle 80% of its filled states, over all its element's atoms, and its marks are the means around their 10% and 90% points. Its count includes its share of the bonds, so a formally empty shell has one too.", "What a shell has below the lowest energy that is counted, as in the 2s bands of N, O and F, is left out, so its count can be short.", "Energies are from the Fermi level, and states are counted down to −12 eV, or −17 for Ba 5p. A shell may have gaps between its marks, so its centre is a mean and needn't be a level. Weight in a distant band can pull a mark far out, and the centre too.", "Densities of states are of both spins, and are converged to about 5%, except beside narrow peaks and in dips. Those at the Fermi level are averaged over about 0.1 eV, so beside a steep edge they take in its tail.", "The rest of the states lies in shells that aren't named, such as most elements' outer s, or in no orbital, as between the atoms. Most metals' empty p shells aren't projected on, so their neighbours' counts and shares take in part of that weight.", "The empty d shell of Ba is projected on for the shares, and not for the counts.", "The d shell of Ba is wide enough to take in part of the neighbours' states, so its weight at the Fermi level can be too high.", "These states are calculated without spin–orbit coupling, which would split Ba 5p, Ir 5d and Pt 5d.", "The remaining notes are on the crystal's structure and ground state.", "Without a U, r²SCAN can turn an insulating oxide or halide with moments into a metal.", "r²SCAN can give a metal moments that are too large, or that the real one lacks, and can choose the wrong order."], "caution": "The crystal's structure or ground state is in some doubt; see the notes after the results.", "values": {"filled_shells": {"Ba 5p": {"electrons_per_atom": 5.9, "centre_eV": -12.07, "lower_mark_eV": -12.2, "upper_mark_eV": -12.0}, "Pt 5d": {"electrons_per_atom": 7.4, "centre_eV": -4.37, "lower_mark_eV": -7.5, "upper_mark_eV": -0.8}, "Ir 5d": {"electrons_per_atom": 6.2, "centre_eV": -4.68, "lower_mark_eV": -7.8, "upper_mark_eV": -0.5}, "O 2p": {"electrons_per_atom": 4.9, "centre_eV": -3.49, "lower_mark_eV": -7.2, "upper_mark_eV": -0.9}}, "states_at_the_fermi_level_per_eV_per_atom": 0.26, "mean_states_per_eV_per_atom_in_ranges_from_the_fermi_level": {"−1.5 to 0 eV": 0.71, "−0.3 to 0 eV": 0.42, "0 to 0.3 eV": 0.23, "0 to 1.5 eV": 0.19}, "shares_at_the_fermi_level_percent": {"O 2p": 59, "Pt 5d": 27, "Ir 5d": 9, "Ba 5d": 2, "the rest": 2}, "states_at_the_fermi_level_per_eV_per_atom_of_its_element": {"Ba 5d": 0.056, "Pt 5d": 0.42, "Ir 5d": 0.44, "O 2p": 0.23}}, "structure": {"cell": {"a": 12.125, "b": 7.01, "c": 7.044, "beta": 124.74}, "sites": [["Ba", "4i", 0.38, 0, 0.6271], ["Pt", "2a", 0, 0, 0], ["Pt", "4e", 0.25, 0.25, 0], ["Ir", "2c", 0, 0, 0.5], ["O", "4i", 0.0819, 0, 0.3399], ["O", "4i", 0.3321, 0, 0.039], ["O", "8j", 0.1096, 0.2181, 0.6722], ["O", "8j", 0.1378, 0.1976, 0.1152]], "relaxed_in": "r²SCAN", "starting_structure": "a calculated one from the Alexandria database"}, "ground_state": {"method": "r²SCAN", "program": "our DFT code", "energy_above_hull_meV_per_atom": 46, "magnetic_order": "ferromagnetic", "kind_of_order_is_decided_in_this_method": false}, "notes_on_the_results": {"notes": ["Within 1.5 eV of the Fermi level the density of states, per eV and atom and averaged over about 0.1 eV, is highest (0.98) at −1.05 eV. Within 1.5 eV of the Fermi level it is lowest (0.000) at the upper end of that range.", "The remaining notes are on the crystal's structure and ground state.", "The crystal's relaxation began in space group R-3m with 18 atoms in the primitive cell, and didn't keep that symmetry.", "The magnetic order is undecided, since the lowest states are too close to rank with confidence.", "Spin–orbit coupling takes the ground state's density of states at the Fermi level from 0.26 to 0.40 per eV per atom."]}, "run_times": {"this_property": ["Our DFT code, r²SCAN single point with density of states, 2 runs (18 atoms, 6×6×6 k-mesh, 12×12×12 k-mesh for the density of states, spin-polarised): 2.5 to 2.7 min each on 16 vCPUs (AMD EPYC).", "Of these, the runs added for the analysis of the shells (methods run: r²SCAN) used 43 vCPU-minutes.", "Of these, the runs added for the analysis of the Fermi level (methods run: r²SCAN) used 40 vCPU-minutes.", "A calculation may also rest on runs that weren't added for it."]}}